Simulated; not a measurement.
{"formula": "CaMnSn2Br8", "space_group": "P2/m", "property": "effective masses", "method": {"name": "r²SCAN+U+rVV10 without spin–orbit coupling or phonons, as the bare bands' conductivity masses, averaged over each edge's carriers at 300 K", "program": "The DFT code and BoltzTraP2 26.3.1", "known_error": "We have no test on magnets, whose masses depend strongly on the functional and the U."}, "notes": ["A carrier's mass is the harmonic mean over directions.", "The distance to the next band is the least at one k-point, among the states within 0.1 eV of the edge.", "Spin–orbit coupling on its heavy atoms can change the masses markedly.", "The moments are held in their order, which a real crystal may have lost at 300 K. Another order, even of nearly the same energy, can halve or double a heavy mass.", "These masses can depend strongly on the U, and with the same U two codes differed by a quarter in one of our tests. Real carriers in such a crystal may hop as small polarons, which are left out.", "The remaining notes are on the crystal's structure and ground state.", "In our tests on five chlorides and bromides, the gap in r²SCAN with a U was up to 1.5 eV too narrow.", "r²SCAN+U+rVV10 can choose the wrong magnetic order, or give one to a crystal that really has none."], "structure": {"cell": {"a": 6.514, "b": 8.42, "c": 6.931, "beta": 90.32}, "sites": [["Ca", "1a", 0, 0, 0], ["Mn", "1b", 0, 0.5, 0], ["Sn", "2l", 0.5, 0.2584, 0.5], ["Br", "2m", 0.2447, 0, 0.6551], ["Br", "2n", 0.2263, 0.5, 0.6733], ["Br", "4o", 0.2387, 0.2652, 0.1444]], "relaxed_in": "r²SCAN+U+rVV10 (U = 1.7 eV on Mn)", "starting_structure": "a calculated one from the Alexandria database"}, "values": {"electron_mass_mₑ": 1.1, "electron_masses_by_direction_mₑ": {"at 5° from c": 0.71, "at 5° from the normal to the bc plane": 1.2, "along b": 2.7}, "electron_density_of_states_mass_mₑ": 2.0, "effective_density_of_conduction_states_at_300_K_per_cm3": 6.8e+19, "distance_to_the_next_conduction_band_of_its_spin_eV": 0.13, "hole_mass_mₑ": 1.0, "hole_masses_by_direction_mₑ": {"at 19° from [101]": 0.44, "at 22° from [10−1]": 1.6, "along b": 9.3}, "hole_density_of_states_mass_mₑ": 1.9, "effective_density_of_valence_states_at_300_K_per_cm3": 6.5e+19, "distance_to_the_next_valence_band_of_its_spin_eV": 0.05}, "ground_state": {"method": "r²SCAN+U+rVV10", "program": "dft", "energy_above_hull_meV_per_atom": 52, "magnetic_order": "antiferromagnetic"}, "notes_on_the_results": {"notes": ["The magnetic cell is twice as large as the crystal's primitive cell. That folds the bands, so the next band can be the same one, brought from another wavevector."]}, "run_times": {"this_property": ["r²SCAN+U+rVV10 single point with band energies, 6 runs (24 atoms, 54 k-points, spin-polarised): from 51 s (bands at 27 k-points) to 3.7 min (bands at 320 k-points) on 16 vCPUs (Intel Xeon), summing to 13 min.", "BoltzTraP2, band interpolation and Boltzmann transport (24 atoms, 16 bands, 559 irreducible k-points): 13 s on 4 vCPUs (Intel Xeon).", "Together these used 3.6 vCPU-hours."]}}